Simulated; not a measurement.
{"formula": "KNaSO4", "space_group": "P-3m1", "property": "Seebeck coefficient against doping and temperature", "of": {"carriers": "holes"}, "method": {"name": "Boltzmann equation at a constant relaxation time, on HSE06's bands with spin–orbit coupling, as our own script fitted them to its levels and r²SCAN's", "program": "The DFT code and BoltzTraP2 26.3.1", "known_error": "In our only tests with gaps over 1 eV in r²SCAN, on three oxides and TiCoSb, whose gaps reach 2.2 eV, it fell short of all 14 measured coefficients, typically by a third."}, "notes": ["BoltzTraP2 interpolated the bands from 71 k-points that symmetry leaves distinct, and misses further points near the edges by about 3 meV.", "Each mass is that of one parabolic band with as many holes and the same conductivity or Seebeck coefficient.", "The values without an axis are for grains of all orientations side by side.", "While one sign of carrier conducts, the coefficient depends on how the relaxation time changes with energy, and not on its length. The second set of values has scattering in proportion to the density of states, which in doped crystals missed measurements by more, nearly always falling short, and sometimes had the wrong sign.", "Doping only moves the Fermi level in the static crystal's bands, which is crude at 10²¹ per cm³. Phonon drag and polarons are left out, and whether the crystal can be so doped or so heated isn't calculated.", "The remaining notes are on the crystal's structure and ground state.", "A real form can lie above another if it is made at high pressure or temperature. DFT can also misrank two forms, as r²SCAN puts rutile above anatase, and hcp Co above bcc.", "The gap in r²SCAN is typically 20 to 30% too narrow, by our tests."], "caution": "Some of these results are doubtful; see the notes after them.", "values": {"net_doping_per_cm3": [1e+18, 1e+19, 1e+20, 1e+21], "seebeck_coefficient_microvolt_per_K": {"300 K": [810, 612, 414, 215], "600 K": [864, 666, 468, 269], "900 K": [895, 697, 498, 300]}, "seebeck_coefficient_with_scattering_by_density_of_states_microvolt_per_K": {"300 K": [789, 591, 393, 198], "600 K": [850, 652, 453, 255], "900 K": [888, 689, 491, 293]}, "seebeck_coefficient_by_axis_microvolt_per_K": {"a": {"300 K": [812, 614, 416, 217], "600 K": [868, 669, 471, 272], "900 K": [901, 703, 504, 306]}, "c": {"300 K": [807, 608, 410, 211], "600 K": [858, 660, 461, 262], "900 K": [882, 684, 485, 286]}}, "conductivity_over_relaxation_time_1e18_per_ohm_m_s": {"300 K": [0.0048, 0.048, 0.48, 4.6], "600 K": [0.0033, 0.033, 0.33, 3.2], "900 K": [0.0025, 0.025, 0.25, 2.4]}, "conductivity_over_relaxation_time_by_axis_1e18_per_ohm_m_s": {"a": {"300 K": [0.0047, 0.047, 0.47, 4.5], "600 K": [0.0033, 0.033, 0.33, 3.2], "900 K": [0.0026, 0.026, 0.26, 2.5]}, "c": {"300 K": [0.005, 0.05, 0.49, 4.7], "600 K": [0.0033, 0.033, 0.33, 3.1], "900 K": [0.0024, 0.024, 0.24, 2.3]}}, "fermi_level_below_the_valence_band_top_eV": {"300 K": [-0.19, -0.13, -0.07, -0.01], "600 K": [-0.43, -0.31, -0.19, -0.07], "900 K": [-0.69, -0.51, -0.33, -0.15]}, "conductivity_mass_in_electron_masses": {"300 K": [5.9, 5.9, 5.9, 6.2], "600 K": [8.5, 8.5, 8.5, 8.9], "900 K": [11, 11, 11, 12]}, "seebeck_mass_in_electron_masses": {"300 K": [12, 12, 12, 11], "600 K": [8.8, 8.8, 8.8, 8.6], "900 K": [7.5, 7.5, 7.4, 7.3]}, "highest_power_factor_over_relaxation_time_1e10_W_per_m_K2_s": {"300 K": 21, "600 K": 23, "900 K": 22}, "doping_at_that_power_factor_per_cm3": {"300 K": 1e+21, "600 K": 1e+21, "900 K": 1e+21}, "seebeck_coefficient_at_that_power_factor_microvolt_per_K": {"300 K": 215, "600 K": 269, "900 K": 300}, "gap_of_these_bands_eV": 7.18}, "structure": {"cell": {"a": 5.584, "c": 7.15}, "sites": [["K", "2d", "1/3", "2/3", 0.1629], ["Na", "1a", 0, 0, 0], ["Na", "1b", 0, 0, 0.5], ["S", "2d", "1/3", "2/3", 0.7175], ["O", "2d", "1/3", "2/3", 0.5139], ["O", "6i", 0.1888, 0.8112, 0.7912]], "relaxed_in": "r²SCAN", "starting_structure": "a calculated one from the Materials Project"}, "ground_state": {"method": "r²SCAN", "program": "dft", "energy_above_hull_meV_per_atom": 34, "magnetic_order": "none"}, "notes_on_the_results": {"notes": ["The holes are so heavy that they may hop rather than move in bands, which the calculation assumes.", "The bands are r²SCAN's, corrected by a fit to HSE06's own levels at 51 k-points. Near the edges the fit misses a point that is left out of it by about 1 meV, on average.", "The bands have a gap of 7.18 eV, against a gap of 6.13 eV in r²SCAN with spin–orbit coupling.", "Within 0.3 eV of their top, the valence bands have maxima at M (3 valleys), at A (one valley, 0.03 eV lower), at A (one valley, 0.09 eV lower), at Γ (one valley, shared by 2 bands, 0.13 eV lower) and further off at other points. Valleys with a barrier of under 15 meV between them count as one.", "The highest power factor is sought among the dopings of 10¹⁷ to 10²¹ per cm³ that give the coefficient the carriers' own sign, and leave the Fermi level within 0.5 eV of the gap. At 300, 600 and 900 K it is still rising at one of those limits.", "The remaining notes are on the crystal's structure and ground state.", "Another structure of this formula, one from the Materials Project in space group P3m1, lies 20 meV per atom below the crystal."]}, "run_times": {"this_property": ["r²SCAN+SOC single point with band energies, 5 runs (14 atoms, 4×4×4 k-mesh): from 7 s (bands at 4 k-points) to 24 s (bands at 31 k-points) on 16 vCPUs (Intel Xeon), summing to 68 s.", "Gaussian-process model of a hybrid's correction to the bands, 3 runs: 1 to 2 s each on 4 vCPUs (AMD EPYC), summing to 4 s.", "HSE06+SOC single point with band energies, 2 runs (14 atoms, 18 k-points, light settings): 2.9 min (bands at 25 k-points) and 3.1 min (bands at 20 k-points) on 16 vCPUs (Intel Xeon).", "BoltzTraP2, band interpolation and Boltzmann transport (14 atoms, 7 bands, 71 irreducible k-points): 4 s on 4 vCPUs (AMD EPYC).", "BoltzTraP2, band interpolation and search for valleys (14 atoms, 7 bands, 71 irreducible k-points): 2 s on 4 vCPUs (AMD EPYC).", "Together these used 1.9 vCPU-hours."]}}